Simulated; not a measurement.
{"formula": "ZnGeAs2", "space_group": "I-42d", "property": "point defect", "of": {"defect": "Al on Ge's site"}, "method": {"name": "r²SCAN supercell at one k-point, searched from several starting structures in PBEsol, corrected for its size, and set against HSE06's band edges", "program": "VASP 6.6.1, with our DFT code for the band edges and the permittivity, and pydefect 0.10.1 for the correction", "known_error": "Twenty-four acceptors' levels were 0.26 eV from measured ones on average, and mostly too deep; formation energies were 0.5 eV off for Schottky and Frenkel pairs, nearly all in halides, and a like calculation of neutral oxygen vacancies was 0.8 eV off."}, "notes": ["Charges from +1 to −1 were calculated, in a supercell of 48 atoms whose images lie 10.6 Å apart. There, at one k-point, VASP relaxed six defect structures with PBEsol, and then, with r²SCAN, the best at each charge that the defect held. A relaxation stops, often at its first step in the second functional, once it is predicted to gain under 4 meV more in the first or 8 meV in the second, and that gain is counted. One that runs out of steps may have up to 50 meV left. The size correction (after Kumagai and Oba) uses a static permittivity of 15.0 to 15.5 by axis.", "Only the nearest neighbours are listed, so longer bonds may be left out."], "caution": "The crystal's structure or ground state is in some doubt; see the notes after the results.", "values": {"host_band_gap_eV": 1.03, "stable_charges": [0, -1], "transition_levels": [{"charges": "0/-1", "above_valence_band_eV": 0.01, "below_conduction_band_eV": 1.02, "kind": "shallow acceptor"}], "formation_energy_with_fermi_level_at_valence_band_top_eV": {"0": 0.4, "-1": 0.41}, "formation_energy_with_fermi_level_in_mid_gap_eV": -0.1, "growth_for_these_energies": {"favours_the_defect": "most", "chemical_potentials_from_elements_at_0_K_eV": {"Al": -1.02, "Ge": -0.24}, "in_equilibrium_with": ["solid ZnAs₂ from the Materials Project", "solid AlAs from the Materials Project", "solid Zn₃As₂ from the Materials Project"]}}, "structure": {"cell": {"a": 5.672, "c": 11.203}, "sites": [["Zn", "4a", 0, 0, 0], ["Ge", "4b", 0, 0, 0.5], ["As", "8d", 0.2509, 0.25, 0.125]], "relaxed_in": "r²SCAN", "starting_structure": "a measured one from the Crystallography Open Database"}, "ground_state": {"method": "r²SCAN", "program": "our DFT code", "energy_above_hull_meV_per_atom": 0, "magnetic_order": "none"}, "notes_on_the_results": {"notes": ["Aligned by the mean electrostatic potential, HSE06's valence-band top lies 0.18 eV below r²SCAN's, and its conduction-band bottom 0.24 eV above r²SCAN's, whose gap is 0.61 eV with the supercell's settings. Unless it is said below, a deep level stays put while those edges move, so its depth changes by that edge's shift.", "The level (0/−1) is shallow: no deeper state of its hole was found by a search that began in PBEsol, and a hydrogen-like model with a calculated band mass of 0.23 free-electron masses binds it by roughly 0.014 eV.", "At a charge of −1, it has 4 As at 2.43 Å, where Ge had 4 As at 2.44 Å.", "With the Fermi level less than 0.62 eV below the conduction-band bottom its energy is below zero, so it would form until it had pushed the Fermi level back.", "The remaining notes are on the crystal's structure and ground state.", "Only estimates put some other structures of this formula higher, so one may still be lower. They rest partly on a stored DFT result in our DFT code's r²SCAN+rVV10, shifted by a fit to the scale of our DFT code's r²SCAN, and partly on a structure that a learned potential relaxed, and DFT didn't.", "At its size, the gap in r²SCAN is typically 20 to 40% too narrow, by our tests, and can be under half the real one."]}, "run_times": {"this_property": ["Our DFT code, r²SCAN single point (8 atoms, 75 k-points): 9 s on 4 vCPUs (AMD EPYC).", "Our DFT code, HSE06 single point with band energies (8 atoms, 75 k-points, bands at 2 k-points): 41 s on 16 vCPUs (AMD EPYC).", "Our DFT code, r²SCAN single point with band energies (8 atoms, 5×5×5 k-mesh, bands at 4 k-points): 22 s on 4 vCPUs (AMD EPYC).", "Our DFT code, r²SCAN DFPT Γ-point phonons, permittivity and Born charges with their ground state (8 atoms, 200 k-points, 4,320-point k-mesh for the field's response in a reduced basis): 29 min on 32 vCPUs (Intel Xeon).", "pydefect, finite-size charge corrections, 5 runs: 2 to 3 s each on 4 vCPUs (AMD EPYC), summing to 14 s.", "Its runs, timed or not, include those on the perfect crystal, and any on an element, but not those behind its hull of competing phases."]}}